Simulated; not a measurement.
{"formula": "Hf3ZrO8", "space_group": "I-42m", "property": "core-level shift in X-ray photoemission", "of": {"line": "Hf 4f", "reference": "hafnium, in space group 194"}, "method": {"name": "r²SCAN without spin–orbit coupling, with a core electron taken out of one atom in a supercell of 96 atoms, and the valence electrons relaxed (ΔSCF). Our own script subtracts the reference crystal's result", "program": "VASP 6.6.1, with our DFT code and pydefect 0.10.1 for a charged supercell's images", "known_error": "In our tests on 16 lines of oxides with a gap, 11 shifts were 0.4 to 1.5 eV above the measured ones, by 1.1 on average, and the others, which were Ti's and those of the narrow-gap Bi₂O₂Se, were up to 0.8 below them."}, "notes": ["The hole leaves the supercell charged. The screening part includes a correction of +0.42 eV for its periodic images, with the electrons' permittivity of 4.5 to 5.0 that our DFT code gives in r²SCAN.", "Counted from the valence band's top, as the known error's measurements of such crystals are too, a shift tells as much of that top as of the atom's charge. Counted from the Fermi level, as most spectra are, the line would lie higher by up to that top's real distance from the conduction band. The top is r²SCAN's, whose error differs between kinds of state, so a small shift between two crystals with unlike tops may be the functional's.", "The sites of Hf are numbered as the structure lists them, and a value without a site is the mean over its atoms.", "A positive shift is a higher binding energy than the reference's. The initial-state part is from the level's depth in the ground state, and the screening part is positive where the hole is screened less well than in the reference. Satellites, vibrations and surfaces are left out.", "The level's depth is from the crystal's own cell, and the screening part from two runs of the supercell with the same settings, with the hole and without. There the hole's atom is a species of its own, and the others may have softer PAW files.", "The reference was calculated at its measured structure.", "The remaining notes are on the crystal's structure and ground state.", "The gap in r²SCAN is typically 20 to 30% too narrow, by our tests."], "structure": {"cell": {"a": 5.067, "c": 10.419}, "sites": [["Hf", "2a", 0, 0, 0], ["Hf", "4d", 0, 0.5, 0.25], ["Zr", "2b", 0, 0, 0.5], ["O", "8i", 0.2487, 0.2487, 0.0985], ["O", "8i", 0.2498, 0.2498, 0.3478]], "relaxed_in": "r²SCAN", "starting_structure": "an ordered model of a disordered alloy, made by putting other elements into a structure from the Materials Project or the Crystallography Open Database and relaxing it with the learned potential PET-OMat"}, "values": {"binding_energy_from_the_valence_band_top_eV": 14.15, "binding_energy_shift_eV": -0.05, "initial_state_part_eV": -1.93, "screening_part_eV": 1.88, "binding_energy_from_the_valence_band_top_by_site_eV": {"Hf1": 14.13, "Hf2": 14.16}, "binding_energy_shift_by_site_eV": {"Hf1": -0.07, "Hf2": -0.04}, "initial_state_part_by_site_eV": {"Hf1": -1.95, "Hf2": -1.92}, "screening_part_by_site_eV": {"Hf1": 1.88, "Hf2": 1.88}, "counted_from": "the valence band's top", "reference_counted_from": "the Fermi level"}, "ground_state": {"method": "r²SCAN", "program": "our DFT code", "energy_above_hull_meV_per_atom": 43, "magnetic_order": "none"}, "repeats": [{"of": "a core-hole calculation", "report": ["Binding energies of Hf 4f7/2 by our DFT code in r²SCAN, with a hole in the same supercell and on the same scale: Hf1 14.02, Hf2 14.04 eV. Their zero is corrected by VASP's finer mesh of k-points, so this doesn't check where that lies. Less VASP's initial-state estimate, they leave a mean screening shift of +1.76 eV. Whether the crystal is treated as a metal is taken from VASP.", "The second screening shift is our DFT code's whole shift less VASP's initial-state estimate, so it includes any difference between the codes' ground-state levels."], "run_times": {"this_calculation": ["Our DFT code, r²SCAN ΔSCF core-level binding energy from a ground state and a core-hole run, 3 runs: from 96 s (96 atoms, 9 k-points) to 2.3 min (36 atoms, 48 k-points) on 16 vCPUs (AMD EPYC), summing to 5.8 min."]}}], "run_times": {"this_property": ["Our DFT code, r²SCAN DFPT permittivity and Born charges with their ground state (12 atoms, 75 k-points, further k-points of its own for the field's response): 18 s on 4 vCPUs (AMD EPYC).", "pydefect, image-charge correction: 2 s on 4 vCPUs (Intel Xeon).", "Its runs, timed or not, include those on its reference."]}}